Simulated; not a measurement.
{"formula": "As2Se3", "space_group": "P2_1/c", "property": "surface energy and band edges", "of": {"face": "(0 2 1)", "termination": "half a plane of Se, with 2 As (out of As3Se2) at 1.51 Å, Se (out of AsSe) at 2.83 Å, AsSe (out of As2Se) at 2.92 Å, Se at 3.18 Å, Se at 3.73 Å, As at 3.85 Å, half a plane of Se at 4.36 Å and 2 Se at 4.61 Å beneath it as cut"}, "method": {"name": "r²SCAN+rVV10 on a slab, with HSE06 for the band edges that are marked so", "program": "dft", "known_error": "In our tests on ten faces, ionisation energies were on average 0.4 eV off in HSE06 and 0.8 in r²SCAN, and up to 1.1 and 1.7 too low (MgO), and seven faces' affinities 0.3 and 0.4 eV off on average, and up to 0.9 and 1.2; the surface energy is untested."}, "notes": ["The band edges given are the crystal's own.", "Broken As–Se bonds may be left dangling, and a face that rebonds can have a far lower energy and other band edges.", "The surface stress is rough: in our test on one face of a metal, it went from 0.8 to 1.9 N/m with the mesh and the thickness.", "Layers, chains or molecules can stay where the learned potential left them, with forces under the limit, so the outer atoms' moves are unsure.", "The cut isn't flat, but goes round some atoms.", "The cut breaks 1.8 As–Se (2.44 Å) bonds per nm², for the two new faces together.", "The slab is bare and stoichiometric. A learned potential (PET-OMat) chose its cut and starting positions, from which r²SCAN+rVV10 relaxed it, with its middle held. A reconstruction may have been missed.", "The remaining notes are on the crystal's structure and ground state.", "The gap in r²SCAN+rVV10 is typically 20 to 30% too narrow, by our tests."], "caution": "Some of these results are doubtful; see the notes after them.", "values": {"surface_energy_J_per_m2": 0.45, "ionisation_energy_eV": 5.39, "electron_affinity_eV": 3.89, "ionisation_energy_hse06_eV": 5.57, "electron_affinity_hse06_eV": 3.57, "work_function_eV": 4.98, "gap_at_face_eV": 0.0, "tensile_surface_stress_averaged_over_directions_N_per_m": 0.1, "outer_atoms_move_out_from_slab_middle_A": {"Se": -0.13}}, "structure": {"cell": {"a": 4.327, "b": 10.001, "c": 12.799, "beta": 109.23}, "sites": [["As", "4e", 0.1074, 0.1756, 0.4892], ["As", "4e", 0.374, 0.1972, 0.7646], ["Se", "4e", 0.1291, 0.6195, 0.5972], ["Se", "4e", 0.3164, 0.0914, 0.3468], ["Se", "4e", 0.4409, 0.7022, 0.3782]], "relaxed_in": "r²SCAN+rVV10", "starting_structure": "a measured one from the Crystallography Open Database", "slab": {"atoms": 100, "thickness_A": 23.1, "surface_cell": {"a": 4.33, "b": 26.16, "gamma": 90.5}}}, "ground_state": {"method": "r²SCAN+rVV10", "program": "dft", "energy_above_hull_meV_per_atom": 0, "magnetic_order": "none"}, "notes_on_the_results": {"notes": ["The face has states of its own at the Fermi level. Moments or a larger reconstruction could open a gap and lower the energy.", "HSE06 was run on a mesh that is coarse for a slab with no gap, so its band edges are less sure.", "Another cut of this face gives 0.37 J/m²."]}, "run_times": {"this_property": ["The learned potential PET-OMat, first guess at the structure, which DFT may not use (20 atoms): 9 s on 4 vCPUs (Intel Xeon).", "The learned potential PET-OMat, screening and relaxations of candidate slabs, 2 runs (at most 128 atoms): 3.3 min (1 face) and 12 min (14 faces) on 16 vCPUs (AMD EPYC).", "r²SCAN+rVV10 relaxation in a fixed cell, 7 runs (cell with vacuum): from 33 s (40 atoms, 8 k-points, 5 steps) to 5.5 min (100 atoms, 18 k-points, 8 steps) on 16 vCPUs (AMD EPYC), summing to 16 min.", "r²SCAN+rVV10 single point, 11 runs: from 11 s (40 atoms, 3 k-points, cell with vacuum) to 5.8 min (100 atoms, 39 k-points, cell with vacuum) on 16 vCPUs (AMD EPYC), summing to 17 min.", "r²SCAN+rVV10 single point (20 atoms, 30 k-points): 21 s on 4 vCPUs (AMD EPYC).", "r²SCAN+rVV10 single point with band energies, 3 runs: from 9 s (20 atoms, 45 k-points, bands at 1 k-point) to 4.2 min (100 atoms, 14 k-points, bands at 16 k-points, cell with vacuum) on 16 vCPUs (AMD EPYC), summing to 5.5 min.", "r²SCAN+rVV10 single point with band energies (20 atoms, 12 k-points, bands at 1 k-point): 16 s on 4 vCPUs (AMD EPYC).", "HSE06 single point with band energies (20 atoms, 45 k-points, bands at 4 k-points): 68 s on 32 vCPUs (AMD EPYC).", "HSE06 single point (40 atoms, 3 k-points, cell with vacuum): 11 min on 16 vCPUs (AMD EPYC).", "HSE06 single point, 2 runs (60 atoms, cell with vacuum): 82 min (4 k-points) and 1.9 h (5 k-points) on 32 vCPUs (Intel Xeon).", "Together these used 122 vCPU-hours.", "These runs were for 3 cuts of its faces together."]}}